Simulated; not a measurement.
{"formula": "Sr13Y6F43", "space_group": "R3", "property": "relaxed structure and formation energy", "method": {"name": "r²SCAN", "program": "dft", "known_error": "On oxides and halides in our tests, it missed measured formation enthalpies by 0.07 eV per atom and volumes by 1% on average. Its competing phases and elements may have used any of our builds. Put on one zero, their energies agreed within 0.13 meV per atom in nine of ten, but about one magnetic run in fifty ended in another state."}, "notes": ["A learned potential took the relaxation's first steps, and DFT finished it. No distortion of lower symmetry was looked for, except any that an order of spins or orbitals brings, so the crystal may be unstable against one.", "The hull is built from a list of measured and predicted phases of these elements, in the same method. Most of those were relaxed by a learned potential and then loosely by DFT, which in a few left the potential's cell as it was.", "In our tests the cohesive energies of 22 transition metals missed by 0.4 eV per atom on average, and a compound carries its elements' errors in proportion.", "A label such as Sr1 counts that element's sites, in the structure's order.", "The formation energy is relative to fcc Sr (ferromagnetic in r²SCAN, unlike the real metal; the moments lower that metal by about 8 meV per Sr atom), hcp Y (ferromagnetic in r²SCAN, unlike the real metal; the moments lower that metal by about 40 meV per Y atom) and F₂ molecules.", "Our list of phases has no other structure of this formula, so none was compared.", "r²SCAN can choose the wrong magnetic order, or give one to a crystal that really has none."], "caution": "Some of these results are doubtful; see the notes after them.", "values": {"formation_energy_eV_per_atom": -4.312, "energy_above_hull_meV_per_atom": 14, "cohesive_energy_eV_per_atom": 5.7, "band_gap_eV": 0.82, "gap_is_direct": false, "least_direct_gap_eV": 1.55, "density_g_per_cm3": 4.69, "volume_Å3_per_atom": 14.22, "magnetic_order": "ferromagnetic", "kind_of_order_is_decided_in_this_method": false, "net_moment_μB_per_formula_unit": 1.0, "dimensions_of_bonding": 3, "is_polar": true, "nearest_neighbours_Å": {"Y–F": 2.24, "Sr–F": 2.44}, "neighbours": {"Sr1": "9 F (3 at 2.50, 3 at 2.53 and 3 at 2.86 Å) [3 more F at 3.35 Å]", "Sr2 and Sr4": "10 F at 2.49 to 2.99 Å", "Sr3 and Sr5": "8 F at 2.44 to 2.53 Å [SrF₈ cube]", "Y1": "8 F at 2.26 to 2.38 Å", "Y2": "9 F at 2.24 to 2.45 Å", "F1": "3 Y at 2.45 Å", "F2, F8 and F15": "2 Y at 2.24 to 2.32 Å (122 to 139° apart) and 2 Sr at 2.77 to 2.99 Å", "F3, F4, F6, F7, F10, F12, F13 and F14": "1 Y at 2.34 to 2.38 Å and 3 Sr at 2.44 to 2.63 Å", "F5 and F9": "4 Sr at 2.48 to 2.56 Å", "F11": "2 Y at 2.26 and 2.28 Å (129° apart) and 1 Sr at 2.65 Å"}, "shortest_distances_of_other_pairs_Å": {"Sr–Y": 3.82}, "lowest_mixture_of_other_formulas": [{"formula": "Sr4Y3F17", "space_group": "P1", "share_of_atoms": 0.731, "formation_energy_eV_per_atom": -4.388, "structure_is_by_analogy": true}, {"formula": "SrF2", "space_group": "Fm-3m", "share_of_atoms": 0.263, "formation_energy_eV_per_atom": -4.24, "structure_is_from": "the Materials Project"}, {"formula": "Y", "share_of_atoms": 0.005}], "energy_above_that_mixture_meV_per_atom": 14}, "structure": {"cell": {"a": 17.498, "c": 9.975}, "sites": [["Sr", "3a", 0, 0, 0], ["Sr", "9b", 0.0323, 0.765, 0.3233], ["Sr", "9b", 0.0691, 0.5059, 0.6485], ["Sr", "9b", 0.0983, 0.399, 0.3056], ["Sr", "9b", 0.1728, 0.7694, 0.6467], ["Y", "9b", 0.0162, 0.8738, 0.6584], ["Y", "9b", 0.1398, 0.0158, 0.3057], ["F", "3a", 0, 0, 0.3846], ["F", "9b", 0.0139, 0.9017, 0.218], ["F", "9b", 0.0179, 0.8791, 0.8925], ["F", "9b", 0.0297, 0.7535, 0.5759], ["F", "9b", 0.0379, 0.7546, 0.0683], ["F", "9b", 0.0707, 0.5014, 0.8965], ["F", "9b", 0.0708, 0.518, 0.3991], ["F", "9b", 0.0798, 0.1859, 0.4763], ["F", "9b", 0.087, 0.3828, 0.5592], ["F", "9b", 0.0893, 0.3925, 0.0521], ["F", "9b", 0.1158, 0.014, 0.7244], ["F", "9b", 0.1454, 0.0185, 0.0711], ["F", "9b", 0.1674, 0.7646, 0.3997], ["F", "9b", 0.1854, 0.7793, 0.8976], ["F", "9b", 0.1855, 0.1089, 0.4806]], "relaxed_in": "r²SCAN", "before_relaxation": {"source": "a guess, made by putting other elements into another crystal's structure, and relaxing or resizing it with learned potentials", "space_group": "R3", "cell": {"a": 17.571, "c": 10.011}, "sites": [["Sr", "3a", 0, 0, 0], ["Sr", "9b", 0.0309, 0.7646, 0.3206], ["Sr", "9b", 0.0686, 0.5058, 0.6452], ["Sr", "9b", 0.0955, 0.3964, 0.3005], ["Sr", "9b", 0.1738, 0.7689, 0.6452], ["Y", "9b", 0.0165, 0.8671, 0.6511], ["Y", "9b", 0.1406, 0.0155, 0.3016], ["F", "3a", 0, 0, 0.4031], ["F", "9b", 0.0126, 0.9059, 0.2157], ["F", "9b", 0.0171, 0.8803, 0.883], ["F", "9b", 0.03, 0.7507, 0.5768], ["F", "9b", 0.0383, 0.7561, 0.0671], ["F", "9b", 0.0711, 0.5021, 0.8923], ["F", "9b", 0.0727, 0.518, 0.3945], ["F", "9b", 0.0831, 0.1874, 0.4688], ["F", "9b", 0.088, 0.3838, 0.5534], ["F", "9b", 0.0891, 0.3926, 0.0485], ["F", "9b", 0.1017, 0.0118, 0.687], ["F", "9b", 0.1453, 0.0176, 0.066], ["F", "9b", 0.1698, 0.7657, 0.3961], ["F", "9b", 0.1859, 0.7795, 0.8922], ["F", "9b", 0.1873, 0.1134, 0.4715]]}}, "notes_on_the_results": {"notes": ["The crystal's relaxation moved far from the starting structure.", "Through its 8 to 10 F, each Sr shares faces with 0 to 3 Y, edges with 6 to 9 Sr and 0 to 3 Y, and corners with 0 to 3 Sr and 0 to 3 Y. Through its 8 F, Y1 shares faces with 3 Sr, edges with 4 Sr, and corners with 1 Sr and 4 Y. Through its 9 F, Y2 shares faces with 4 Sr, edges with 4 Sr and 2 Y, and corners with 2 Y.", "The relaxed crystal is itself among the listed phases, one built by analogy with a form of Ca₁₃Y₆F₄₃.", "The magnetic order is undecided, since no order with opposed spins was tried.", "The band gap runs from the top of the valence bands at the zone-boundary point k = (0, 1, 0.5) in the majority spin to the bottom of the conduction bands at Γ in the other. The least direct gap within one spin lies at the zone-boundary point k = (0.5, 0.5, 0). Here k is in the reciprocal axes of the conventional cell.", "Where a spin is spread over several atoms, as here, the gap in r²SCAN was typically about half of HSE06's in our tests."]}, "run_times": {"relaxation_and_ground_state": ["The learned potential PET-MAD, first guess at the structure, which DFT may not use (62 atoms): 17 s on 4 vCPUs (AMD EPYC).", "r²SCAN single point, 7 runs (62 atoms): from 19 s (3×3×3 k-mesh, light settings) to 56 s (5×5×5 k-mesh) on 16 vCPUs (AMD EPYC), summing to 3.8 min.", "r²SCAN relaxation, 2 runs (62 atoms): 45 s (3×3×3 k-mesh, spin-polarised, 6 steps) and 74 s (54 k-points, 7 steps) on 16 vCPUs (AMD EPYC).", "r²SCAN single point with band energies, 2 runs (62 atoms, 54 k-points, spin-polarised): 2.1 min (bands at 35 k-points) and 3.5 min (bands at 49 k-points) on 16 vCPUs (AMD EPYC).", "Together these used 3.1 vCPU-hours."]}}